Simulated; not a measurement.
{"series": "Responses to fields and strains: Hf0.5Zr0.5O2 with n Sn on cation sites, in a cell of 32 formula units, stress-free", "what_changes": "the number n", "about": "These values are gathered from the members' own records, and the series may have further members that aren't given here. A pair of members is compared in the methods that have both. The methods disagree on it if two put it in opposite orders, each by more than any stated margin, and it's otherwise too close to tell if one is within that margin. Signs are counted likewise. A percentage is null where the mean size is within the margin. Agreement between methods doesn't show that they're right.", "quantities": [{"quantity": "the polar phase's mean static permittivity", "methods_and_checks": ["DFT, for one domain at 0 K, from structures that the learned potential PET-MAD proposed. Each functional has its own relaxations. Against measurements, the static permittivity of stress-free cells in r²SCAN+rVV10 had errors of −31 to +145% (8 values) in HfO2 and its alloys and −11 to +27% (6 values) in ZrO2 and its alloys."], "members": [{"member": "n = 0 (Hf16Zr16O64)", "r²SCAN+rVV10": 22.9, "r²SCAN": 23.6, "PBEsol": 24.2, "LDA": 22.7, "HSE06": 22.7}, {"member": "n = 2 (Hf15Zr15Sn2O64)", "r²SCAN+rVV10": 22.8, "r²SCAN": 23.7, "PBEsol": 24.1, "LDA": 22.5, "HSE06": 22.9}, {"member": "n = 4 (Hf14Zr14Sn4O64)", "r²SCAN+rVV10": 22.9, "r²SCAN": 23.8, "PBEsol": 24.2, "LDA": 22.5, "HSE06": 23.0}, {"member": "n = 6 (Hf13Zr13Sn6O64)", "r²SCAN+rVV10": 23.2, "r²SCAN": 23.7, "PBEsol": 24.5, "LDA": 22.8, "HSE06": 23.6}, {"member": "n = 12 (Sn12Hf10Zr10O64)", "note": "No value in r²SCAN+rVV10. It relaxed to a structure nearer to the Pbcn phase."}], "agreement": {"margin": 0.2, "all methods": {"on_each_member's_sign": {"agree": 4, "disagree": 0}, "on_each_pair's_order": {"agree": 0, "disagree": 0, "too_close_to_tell": 6}}, "r²SCAN against r²SCAN+rVV10": {"on_each_member's_sign": {"agree": 4, "disagree": 0}, "on_each_pair's_order": {"agree": 0, "disagree": 0, "too_close_to_tell": 6}, "mean_difference": 0.75, "mean_absolute_difference_as_percent_of_the_mean_size": 3.3, "mean_absolute_difference_in_changes_between_members_as_percent_of_their_mean_size": null}, "PBEsol against r²SCAN+rVV10": {"on_each_member's_sign": {"agree": 4, "disagree": 0}, "on_each_pair's_order": {"agree": 3, "disagree": 0, "too_close_to_tell": 3}, "mean_difference": 1.3, "mean_absolute_difference_as_percent_of_the_mean_size": 5.7, "mean_absolute_difference_in_changes_between_members_as_percent_of_their_mean_size": null}, "LDA against r²SCAN+rVV10": {"on_each_member's_sign": {"agree": 4, "disagree": 0}, "on_each_pair's_order": {"agree": 2, "disagree": 0, "too_close_to_tell": 4}, "mean_difference": -0.325, "mean_absolute_difference_as_percent_of_the_mean_size": 1.4, "mean_absolute_difference_in_changes_between_members_as_percent_of_their_mean_size": null}, "HSE06 against r²SCAN+rVV10": {"on_each_member's_sign": {"agree": 4, "disagree": 0}, "on_each_pair's_order": {"agree": 3, "disagree": 0, "too_close_to_tell": 3}, "mean_difference": 0.1, "mean_absolute_difference_as_percent_of_the_mean_size": 0.9, "mean_absolute_difference_in_changes_between_members_as_percent_of_their_mean_size": null}}}, {"quantity": "the polar phase's e33, in C/m²", "methods_and_checks": ["DFT, for one domain at 0 K, from structures that the learned potential PET-MAD proposed. Each functional has its own relaxations. Signs are for an axis along the polarisation, as counted from the fluorite structure. This quantity wasn't checked against measurements in HfO2 or ZrO2."], "members": [{"member": "n = 0 (Hf16Zr16O64)", "r²SCAN+rVV10": -1.52, "r²SCAN": -1.37, "PBEsol": -1.44, "LDA": -1.61, "HSE06": -1.35}, {"member": "n = 2 (Hf15Zr15Sn2O64)", "r²SCAN+rVV10": -1.8, "r²SCAN": -1.81, "PBEsol": -1.68, "LDA": -1.76, "HSE06": -1.83}, {"member": "n = 4 (Hf14Zr14Sn4O64)", "r²SCAN+rVV10": -2.23, "r²SCAN": -2.29, "PBEsol": -2.04, "LDA": -1.98, "HSE06": -2.26}, {"member": "n = 6 (Hf13Zr13Sn6O64)", "r²SCAN+rVV10": -2.68, "r²SCAN": -2.49, "PBEsol": -2.45, "LDA": -2.32, "HSE06": -2.79}, {"member": "n = 12 (Sn12Hf10Zr10O64)", "note": "No value in r²SCAN+rVV10. It relaxed to a structure nearer to the Pbcn phase."}], "agreement": {"margin": 0.015, "all methods": {"on_each_member's_sign": {"agree": 4, "disagree": 0}, "on_each_pair's_order": {"agree": 6, "disagree": 0}}, "r²SCAN against r²SCAN+rVV10": {"on_each_member's_sign": {"agree": 4, "disagree": 0}, "on_each_pair's_order": {"agree": 6, "disagree": 0}, "mean_difference": 0.0675, "mean_absolute_difference_as_percent_of_the_mean_size": 5.0, "mean_absolute_difference_in_changes_between_members_as_percent_of_their_mean_size": 23.3}, "PBEsol against r²SCAN+rVV10": {"on_each_member's_sign": {"agree": 4, "disagree": 0}, "on_each_pair's_order": {"agree": 6, "disagree": 0}, "mean_difference": 0.155, "mean_absolute_difference_as_percent_of_the_mean_size": 7.5, "mean_absolute_difference_in_changes_between_members_as_percent_of_their_mean_size": 13.3}, "LDA against r²SCAN+rVV10": {"on_each_member's_sign": {"agree": 4, "disagree": 0}, "on_each_pair's_order": {"agree": 6, "disagree": 0}, "mean_difference": 0.14, "mean_absolute_difference_as_percent_of_the_mean_size": 9.0, "mean_absolute_difference_in_changes_between_members_as_percent_of_their_mean_size": 39.9}, "HSE06 against r²SCAN+rVV10": {"on_each_member's_sign": {"agree": 4, "disagree": 0}, "on_each_pair's_order": {"agree": 6, "disagree": 0}, "mean_difference": 0.0, "mean_absolute_difference_as_percent_of_the_mean_size": 4.1, "mean_absolute_difference_in_changes_between_members_as_percent_of_their_mean_size": 21.5}}}, {"quantity": "the polar phase's d33 with its plane clamped, in pm/V", "methods_and_checks": ["DFT, for one domain at 0 K, from structures that the learned potential PET-MAD proposed. Each functional has its own relaxations. Signs are for an axis along the polarisation, as counted from the fluorite structure. This quantity wasn't checked against measurements in HfO2 or ZrO2."], "members": [{"member": "n = 0 (Hf16Zr16O64)", "r²SCAN+rVV10": -3.88, "r²SCAN": -3.48, "PBEsol": -3.82, "LDA": -4.16, "HSE06": -3.32}, {"member": "n = 2 (Hf15Zr15Sn2O64)", "r²SCAN+rVV10": -4.7, "r²SCAN": -4.77, "PBEsol": -4.56, "LDA": -4.6, "HSE06": -4.75}, {"member": "n = 4 (Hf14Zr14Sn4O64)", "r²SCAN+rVV10": -6.07, "r²SCAN": -6.29, "PBEsol": -5.73, "LDA": -5.29, "HSE06": -6.1}, {"member": "n = 6 (Hf13Zr13Sn6O64)", "note": "Its own record lists a doubt. The polar phase's softest strain has a modulus of 67 GPa in r²SCAN+rVV10, 54 GPa in r²SCAN, 64 GPa in PBEsol, 78 GPa in LDA and 38 GPa in HSE06, so the constants d that involve it are uncertain.", "r²SCAN+rVV10": -7.74, "r²SCAN": -7.17, "PBEsol": -7.28, "LDA": -6.43, "HSE06": -8.32}, {"member": "n = 12 (Sn12Hf10Zr10O64)", "note": "No value in r²SCAN+rVV10. It relaxed to a structure nearer to the Pbcn phase."}], "agreement": {"margin": 0.05, "all methods": {"on_each_member's_sign": {"agree": 4, "disagree": 0}, "on_each_pair's_order": {"agree": 6, "disagree": 0}}, "r²SCAN against r²SCAN+rVV10": {"on_each_member's_sign": {"agree": 4, "disagree": 0}, "on_each_pair's_order": {"agree": 6, "disagree": 0}, "mean_difference": 0.17, "mean_absolute_difference_as_percent_of_the_mean_size": 5.6, "mean_absolute_difference_in_changes_between_members_as_percent_of_their_mean_size": 21.9}, "PBEsol against r²SCAN+rVV10": {"on_each_member's_sign": {"agree": 4, "disagree": 0}, "on_each_pair's_order": {"agree": 6, "disagree": 0}, "mean_difference": 0.25, "mean_absolute_difference_as_percent_of_the_mean_size": 4.5, "mean_absolute_difference_in_changes_between_members_as_percent_of_their_mean_size": 10.8}, "LDA against r²SCAN+rVV10": {"on_each_member's_sign": {"agree": 4, "disagree": 0}, "on_each_pair's_order": {"agree": 6, "disagree": 0}, "mean_difference": 0.478, "mean_absolute_difference_as_percent_of_the_mean_size": 11.0, "mean_absolute_difference_in_changes_between_members_as_percent_of_their_mean_size": 42.1}, "HSE06 against r²SCAN+rVV10": {"on_each_member's_sign": {"agree": 4, "disagree": 0}, "on_each_pair's_order": {"agree": 6, "disagree": 0}, "mean_difference": -0.025, "mean_absolute_difference_as_percent_of_the_mean_size": 5.4, "mean_absolute_difference_in_changes_between_members_as_percent_of_their_mean_size": 26.6}}}, {"quantity": "the tetragonal phase's mean static permittivity", "methods_and_checks": ["DFT, for one domain at 0 K, from structures that the learned potential PET-MAD proposed. Each functional has its own relaxations. Against measurements, the static permittivity of stress-free cells in r²SCAN+rVV10 had errors of −31 to +145% (8 values) in HfO2 and its alloys and −11 to +27% (6 values) in ZrO2 and its alloys."], "members": [{"member": "n = 0 (Hf16Zr16O64)", "r²SCAN+rVV10": 60.2, "r²SCAN": 77.3, "PBEsol": 63.4, "LDA": 46.2, "HSE06": 62.9}, {"member": "n = 2 (Hf15Zr15Sn2O64)", "note": "In r²SCAN and HSE06 the tetragonal cell has distorted with the cell's own period, and only 57 to 60% of the Hf and Zr that could have eight bonds keep them. That can halve its permittivity. The other methods are in a less distorted form.", "r²SCAN+rVV10": 72.1, "r²SCAN": 38.3, "PBEsol": 69.7, "LDA": 52.5, "HSE06": 33.9}, {"member": "n = 4 (Hf14Zr14Sn4O64)", "note": "In r²SCAN and HSE06 the tetragonal cell has distorted with the cell's own period, and only 64 to 71% of the Hf and Zr that could have eight bonds keep them. That can halve its permittivity. The other methods are in a less distorted form.", "r²SCAN+rVV10": 49.1, "r²SCAN": 47.8, "PBEsol": 52.2, "LDA": 57.4, "HSE06": 40.8}, {"member": "n = 6 (Hf13Zr13Sn6O64)", "note": "In r²SCAN and HSE06 the tetragonal cell has distorted with the cell's own period, and only 54 to 69% of the Hf and Zr that could have eight bonds keep them. That can halve its permittivity. The other methods are in a less distorted form. The tetragonal phase's ions don't respond linearly to fields of ±1 MV/cm in r²SCAN+rVV10, so its linear values may hold only for much smaller ones. The tetragonal phase's atoms moved further after its cell was relaxed, which leaves a stress of 0.9 GPa in PBEsol.", "r²SCAN+rVV10": 60.9, "r²SCAN": 75.9, "PBEsol": 52.1, "LDA": 65.8, "HSE06": 106.3}, {"member": "n = 12 (Sn12Hf10Zr10O64)", "note": "In r²SCAN+rVV10 and r²SCAN the tetragonal cell has distorted with the cell's own period, and only 60 to 70% of the Hf and Zr that could have eight bonds keep them. That can halve its permittivity. The other methods are in a less distorted form. In r²SCAN+rVV10 the tetragonal cell would deform if it were wholly free, so its permittivity is only that of a held cell. The other methods weren't tested for that. The tetragonal phase's ions don't respond linearly to fields of ±1 MV/cm in r²SCAN+rVV10, so its linear values may hold only for much smaller ones.", "PBEsol": 55.1, "LDA": 41.6}]}, {"quantity": "the monoclinic phase's mean static permittivity", "methods_and_checks": ["DFT, for one domain at 0 K, from structures that the learned potential PET-MAD proposed. Each functional has its own relaxations. Against measurements, the static permittivity of stress-free cells in r²SCAN+rVV10 had errors of −31 to +145% (8 values) in HfO2 and its alloys and −11 to +27% (6 values) in ZrO2 and its alloys."], "members": [{"member": "n = 0 (Hf16Zr16O64)", "r²SCAN+rVV10": 18.5, "r²SCAN": 18.8, "PBEsol": 19.4, "LDA": 18.5, "HSE06": 18.1}, {"member": "n = 2 (Hf15Zr15Sn2O64)", "r²SCAN+rVV10": 18.3, "r²SCAN": 18.7, "PBEsol": 19.2, "LDA": 18.3, "HSE06": 18.2}, {"member": "n = 4 (Hf14Zr14Sn4O64)", "r²SCAN+rVV10": 18.2, "r²SCAN": 18.8, "PBEsol": 19.1, "LDA": 18.1, "HSE06": 18.5}, {"member": "n = 6 (Hf13Zr13Sn6O64)", "r²SCAN+rVV10": 18.8, "r²SCAN": 19.2, "PBEsol": 19.7, "LDA": 18.3, "HSE06": 18.6}, {"member": "n = 12 (Sn12Hf10Zr10O64)", "note": "In every method the monoclinic cell lies 26 to 31% of the way from the pure phase to another monoclinic variant or the tetragonal phase, so its permittivity can be far from an undistorted one's.", "PBEsol": 20.8, "LDA": 19.8}]}]}